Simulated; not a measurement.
{"formula": "BaPd4In4", "space_group": "I4/m", "property": "orbital make-up of the electronic states", "method": {"name": "r²SCAN, with Löwdin's projections of the states", "program": "our DFT code", "known_error": "In our tests on 61 crystals, our DFT code and VASP agreed within 0.05 eV on a centre and 1 point on a share nine times in ten, but another choice of orbitals often changes a share by 10 to 60% of itself, and typically moves a centre by 0.1 eV, or by 0.3 for an early metal's d and 0.7 for a metal's p."}, "notes": ["Our DFT code projects the states on free atoms' orbitals, made orthogonal by Löwdin's method, and our own script averages over energy, so counts and shares are approximate.", "A shell's centre is the mean energy of the middle 80% of its filled states, over all its element's atoms, and its marks are the means around their 10% and 90% points. Its count includes its share of the bonds, so a formally empty shell has one too.", "Energies are from the Fermi level, and states are counted down to −12 eV, or −17 for Ba 5p, In 5s and In 5p. A shell may have gaps between its marks, so its centre is a mean and needn't be a level. Weight in a distant band can pull a mark far out, and the centre too.", "Densities of states are of both spins, and are converged to about 5%, except beside narrow peaks and in dips. Those at the Fermi level are averaged over about 0.1 eV, so beside a steep edge they take in its tail.", "The rest of the states lies in shells that aren't named, such as most elements' outer s, or in no orbital, as between the atoms. Most metals' empty p shells aren't projected on, so their neighbours' counts and shares take in part of that weight.", "The empty d shell of Ba is projected on for the shares, and not for the counts.", "The d shell of Ba is wide enough to take in part of the neighbours' states, so its weight at the Fermi level can be too high.", "These states are calculated without spin–orbit coupling, which would split Ba 5p and In 5p."], "values": {"filled_shells": {"Ba 5p": {"electrons_per_atom": 6.0, "centre_eV": -14.23, "lower_mark_eV": -14.3, "upper_mark_eV": -14.2}, "Pd 4d": {"electrons_per_atom": 9.4, "centre_eV": -2.81, "lower_mark_eV": -4.0, "upper_mark_eV": -1.9}, "In 5s": {"electrons_per_atom": 1.1, "centre_eV": -5.64, "lower_mark_eV": -8.4, "upper_mark_eV": -1.4}, "In 5p": {"electrons_per_atom": 2.1, "centre_eV": -2.93, "lower_mark_eV": -6.9, "upper_mark_eV": -0.4}}, "states_at_the_fermi_level_per_eV_per_atom": 0.4, "mean_states_per_eV_per_atom_in_ranges_from_the_fermi_level": {"−1.5 to 0 eV": 0.44, "−0.3 to 0 eV": 0.45, "0 to 0.3 eV": 0.38, "0 to 1.5 eV": 0.36}, "shares_at_the_fermi_level_percent": {"In 5p": 53, "Pd 4d": 19, "In 5s": 10, "Ba 5d": 8, "the rest": 9}, "states_at_the_fermi_level_per_eV_per_atom_of_its_element": {"Ba 5d": 0.31, "Pd 4d": 0.17, "In 5s": 0.093, "In 5p": 0.48}}, "structure": {"cell": {"a": 9.294, "c": 5.016}, "sites": [["Ba", "2a", 0, 0, 0], ["Pd", "8h", 0.1823, 0.3165, 0], ["In", "8h", 0.1235, 0.6067, 0]], "relaxed_in": "r²SCAN", "starting_structure": "a calculated one from the Alexandria database"}, "ground_state": {"method": "r²SCAN", "program": "our DFT code", "energy_above_hull_meV_per_atom": 101, "magnetic_order": "none"}, "notes_on_the_results": {"notes": ["Within 1.5 eV of the Fermi level the density of states, per eV and atom and averaged over about 0.1 eV, is highest (0.56) at the lower end of that range. Within 1.5 eV of the Fermi level it is lowest (0.27) at +1.25 eV.", "The remaining notes are on the crystal's structure and ground state.", "The crystal's relaxation began in space group P4_2/n with 18 atoms in the primitive cell, and ended within 0.03 Å of the higher symmetry of space group I4/m."]}, "run_times": {"this_property": ["Our DFT code, r²SCAN single point with density of states, 2 runs (9 atoms, 8×8×8 k-mesh, 15×15×15 k-mesh for the density of states): 63 to 72 s each on 16 vCPUs (Intel Xeon).", "Of these, the runs added for the analysis of the shells (methods run: r²SCAN) used 19 vCPU-minutes.", "Of these, the runs added for the analysis of the Fermi level (methods run: r²SCAN) used 17 vCPU-minutes.", "A calculation may also rest on runs that weren't added for it."]}}